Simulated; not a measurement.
{"formula": "Ag3Te2Se4", "space_group": "C2/m", "property": "relaxed structure and formation energy", "method": {"name": "r²SCAN+rVV10", "program": "dft"}, "notes": ["The values with spin–orbit coupling rest on a further run, with no atom moved. All the others leave it out.", "The hull is built from a list of measured and predicted phases of these elements, in the same method. Most of those were relaxed by a learned potential and then loosely by DFT, which in a few left the potential's cell as it was.", "In our tests the cohesive energies of 22 transition metals missed by 0.4 eV per atom on average, and a compound carries its elements' errors in proportion.", "The states at the Fermi level are averaged over about 0.1 eV.", "A label such as Ag1 counts that element's sites, in the structure's order.", "The formation energy is relative to fcc Ag, trigonal Te and trigonal Se.", "Our list of phases has no other structure of this formula, so none was compared."], "structure": {"cell": {"a": 13.252, "b": 3.704, "c": 10.298, "beta": 117.3}, "sites": [["Ag", "2a", 0, 0, 0], ["Ag", "4i", 0.2098, 0, 0.8419], ["Te", "4i", 0.4171, 0, 0.555], ["Se", "4i", 0.2445, 0, 0.3078], ["Se", "4i", 0.4151, 0, 0.0975]], "relaxed_in": "r²SCAN+rVV10", "before_relaxation": {"source": "a calculated one from the Alexandria database", "space_group": "C2/m", "cell": {"a": 13.885, "b": 3.733, "c": 10.291, "beta": 115.3}, "sites": [["Ag", "2a", 0, 0, 0], ["Ag", "4i", 0.2273, 0, 0.8684], ["Te", "4i", 0.4166, 0, 0.551], ["Se", "4i", 0.2556, 0, 0.3113], ["Se", "4i", 0.4208, 0, 0.1018]]}}, "values": {"formation_energy_eV_per_atom": -0.016, "energy_above_hull_meV_per_atom": 61, "cohesive_energy_eV_per_atom": 2.83, "band_gap_eV": 0.0, "states_at_fermi_level_per_eV_per_atom": 0.32, "unenhanced_sommerfeld_coefficient_mJ_per_K2_per_mol_of_atoms": 0.75, "density_g_per_cm3": 6.61, "volume_Å3_per_atom": 24.96, "magnetic_order": "none", "formation_energy_with_spin_orbit_eV_per_atom": -0.016, "band_gap_with_spin_orbit_eV": 0.0, "states_at_fermi_level_with_spin_orbit_per_eV_per_atom": 0.33, "dimensions_of_bonding": 3, "is_polar": false, "nearest_neighbours_Å": {"Te–Se": 2.52, "Ag–Se": 2.6}, "neighbours": {"Ag1": "6 Se (4 at 2.60 and 2 at 3.34 Å)", "Ag2": "5 Se (2 at 2.65, 2 at 2.74 and 1 at 2.79 Å) [AgSe₅ square pyramid]", "Te": "1 Se at 2.52 Å and 1 Te at 2.90 Å (Se–Te–Te 96°)", "Se1": "1 Te at 2.52 Å and 3 Ag (2 at 2.65 and 1 at 3.34 Å)", "Se2": "5 Ag (2 at 2.60, 2 at 2.74 and 1 at 2.79 Å)"}, "shortest_distances_of_other_pairs_Å": {"Ag–Ag": 3.46}, "lowest_mixture_of_other_formulas": [{"formula": "AgSe2", "space_group": "Pa-3", "share_of_atoms": 0.333, "formation_energy_eV_per_atom": -0.088, "structure_is_by_analogy": true}, {"formula": "Ag2Se", "space_group": "P2_12_12_1", "share_of_atoms": 0.333, "formation_energy_eV_per_atom": -0.125, "structure_is_from": "the Materials Project"}, {"formula": "Te2Se", "space_group": "C2", "share_of_atoms": 0.333, "formation_energy_eV_per_atom": -0.019, "structure_is_from": "our own calculations"}], "energy_above_that_mixture_meV_per_atom": 61}, "notes_on_the_results": {"notes": ["DFT reaches this structure both by itself and after a learned potential has taken the relaxation's first steps. No distortion of lower symmetry was looked for, except any that an order of spins or orbitals brings, so the crystal may be unstable against one.", "Through its 6 Se, Ag1 shares edges with 8 Ag, and corners with 4 Ag (Ag–Se–Ag 170°). Through its 5 Se, Ag2 shares edges with 7 Ag, and corners with 2 Ag (Ag–Se–Ag 170°). That count leaves out Te.", "No lower state came from starting with parallel spins."], "on_the_method": {"known_error": "On compounds with a large volume per atom in our tests, it missed measured formation enthalpies by 0.06 eV per atom and volumes by 1.7% on average. Its competing phases and elements may have used any of our builds. Put on one zero, their energies agreed within 0.13 meV per atom in nine of ten, but about one magnetic run in fifty ended in another state."}}, "run_times": {"relaxation_and_ground_state": ["The learned potential PET-MAD, first guess at the structure, which DFT may not use (9 atoms): 13 s on 4 vCPUs (AMD EPYC).", "r²SCAN+rVV10 single point, 3 runs (9 atoms): from 13 s (144 k-points, light settings) to 17 s (36 k-points, spin-polarised) on 4 vCPUs (AMD EPYC), summing to 45 s.", "r²SCAN+rVV10 single point, 3 runs (9 atoms): from 8 s (144 k-points, spin-polarised, light settings) to 20 s (432 k-points) on 16 vCPUs (AMD EPYC), summing to 37 s.", "r²SCAN+rVV10 relaxation, 4 runs (9 atoms): from 13 s (80 k-points, 5 steps) to 41 s (432 k-points, 9 steps) on 16 vCPUs (AMD EPYC), summing to 1.8 min.", "r²SCAN+rVV10 single point with band energies (9 atoms, 225 k-points, bands at 282 k-points): 16 s on 16 vCPUs (AMD EPYC).", "r²SCAN+rVV10 single point with density of states (9 atoms, 108 k-points, 864-point k-mesh for the density of states): 16 s on 16 vCPUs (AMD EPYC).", "r²SCAN+rVV10+SOC single point with density of states (9 atoms, 108 k-points, 864-point k-mesh for the density of states): 54 s on 16 vCPUs (AMD EPYC).", "Together these used 65 vCPU-minutes."]}}